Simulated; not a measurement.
{"formula": "Zn2Ni9O13", "space_group": "C2/m", "property": "magnetic ground state among collinear orders", "method": {"name": "r²SCAN+U (U = 2.4 eV on Ni)", "program": "dft", "known_error": "On oxides and halides with a U in our tests, it told rightly whether a magnet has a net moment or is an antiferromagnet in 158 of 184, missed measured ordered moments by 0.3 μB on average, and gave an order to 10 of 11 that really have none. Its competing phases and elements may have used one too. Put on one zero, their energies agreed within 0.13 meV per atom in nine of ten, but about one magnetic run in fifty ended in another state."}, "notes": ["The moments are spins alone, and a site's is that within a sphere whose radius is about 0.4 of its atom's shortest bond.", "A label such as Ni1 counts that element's sites, in the structure's order.", "The polarisation is averaged over about 0.1 eV.", "Moments that are too large can reverse the polarisation's sign, as they do in iron."], "caution": "Some of these results are doubtful; see the notes after them.", "values": {"magnetic_order": "ferrimagnetic", "kind_of_order_is_decided_in_this_method": false, "net_moment_μB_per_formula_unit": 0.59, "magnetisation_T": 0.031, "site_moments_μB": {"Zn": [0.02, -0.02], "Ni1": 1.1, "Ni2": [1.09, -1.19], "Ni3": [-1.63, -1.65], "Ni4": [1.66, -1.66], "Ni5": [1.61, 1.53], "O2": [0.25, -0.25], "O3": -0.11, "O4": [0.01, -0.14], "O5": [0.03, -0.03], "O6": [0.26, -0.2]}, "spin_polarisation_at_fermi_level_percent": 53, "list_of_orders": [{"order": "spins opposed in none of the Ni3–Ni5 pairs at 2.89 Å, half of the Ni2–Ni4 pairs at 2.91 Å, all of the Ni1–Ni3 pairs at 2.93 Å, half of the Ni4–Ni5 pairs at 3.36 Å, none of the Ni3–Ni5 pairs at 4.08 Å, half of the Ni2–Ni4 pairs at 4.10 Å and all of the Ni1–Ni3 pairs at 4.11 Å", "energy_meV_per_magnetic_atom": -6.0}, {"order": "spins opposed in none of the Ni3–Ni5 pairs at 2.89 Å, none of the Ni2–Ni4 pairs at 2.91 Å, all of the Ni1–Ni3 pairs at 2.93 Å, none of the Ni4–Ni5 pairs at 3.36 Å, none of the Ni3–Ni5 pairs at 4.08 Å, none of the Ni2–Ni4 pairs at 4.10 Å and all of the Ni1–Ni3 pairs at 4.11 Å", "energy_meV_per_magnetic_atom": -5.3}, {"order": "spins opposed in none of the Ni3–Ni5 pairs at 2.89 Å, all of the Ni2–Ni4 pairs at 2.91 Å, all of the Ni1–Ni3 pairs at 2.93 Å, all of the Ni4–Ni5 pairs at 3.36 Å, none of the Ni3–Ni5 pairs at 4.08 Å, all of the Ni2–Ni4 pairs at 4.10 Å and all of the Ni1–Ni3 pairs at 4.11 Å", "energy_meV_per_magnetic_atom": -4.0}, {"order": "parallel spins", "energy_meV_per_magnetic_atom": 0}, {"order": "the ground state's order (spins opposed in all of the Ni3–Ni5 pairs at 2.89 Å, all of the Ni2–Ni4 pairs at 2.91 Å, all of the Ni1–Ni3 pairs at 2.93 Å, half of the Ni4–Ni5 pairs at 3.36 Å, all of the Ni3–Ni5 pairs at 4.08 Å, all of the Ni2–Ni4 pairs at 4.10 Å and all of the Ni1–Ni3 pairs at 4.11 Å)", "energy_meV_per_magnetic_atom": 10.7}]}, "structure": {"cell": {"a": 9.662, "b": 2.872, "c": 16.217, "beta": 98.6}, "sites": [["Zn", "4i", 0.2821, 0, 0.2683], ["Ni", "2a", 0, 0, 0], ["Ni", "4i", 0.1472, 0, 0.5401], ["Ni", "4i", 0.2519, 0, 0.9181], ["Ni", "4i", 0.4382, 0, 0.6251], ["Ni", "4i", 0.4965, 0, 0.8352], ["O", "2d", 0, 0.5, 0.5], ["O", "4i", 0.0879, 0, 0.6442], ["O", "4i", 0.1085, 0, 0.107], ["O", "4i", 0.1299, 0, 0.8086], ["O", "4i", 0.2063, 0, 0.4322], ["O", "4i", 0.3633, 0, 0.7304], ["O", "4i", 0.3758, 0, 0.0376]], "relaxed_in": "r²SCAN+U (U = 2.4 eV on Ni)", "starting_structure": "a calculated one from the Materials Project"}, "ground_state": {"method": "r²SCAN+U", "program": "dft", "energy_above_hull_meV_per_atom": 91}, "notes_on_the_results": {"notes": ["By their coarse meshes of k-points, the list's energies can be several meV off.", "The magnetic order is undecided, since the runs disagree on how the lowest states rank. One of them has a net moment of 10.0 μB per formula unit, and the values are for another. Spins are parallel out to 2.87 Å, and opposed in all of the Ni3–Ni5 pairs at 2.89 Å and in all of the Ni2–Ni2 pairs at 2.91 Å. The pairs that O bridges at over 140° are Ni–O–Ni at 4.07 to 4.40 Å (164 to 180°), all opposed.", "No state is clearly lower than this one, of those found from 72 collinear starts. The list's distances and energies, per Ni, are from rougher runs with fewer k-points, on the structure relaxed from parallel spins. With the two compared states relaxed and with the full k-points, this state lies 10.8 meV per Ni below parallel spins. The list leaves out further states, from −1.5 up.", "In its magnetic order, a distortion shifts atoms by up to 0.01 Å, which is averaged out in the structure that is given. Before that averaging, half of Ni5 has 6 O at 1.98 to 2.22 Å and half has 6 O at 1.97 to 2.25 Å.", "The electrons with a U may settle in several states, and this is the lowest that a search found in this cell.", "The crystal comes out as a metal with its U, which suits insulators: a U favours moments, and an order of charges or orbitals that would open a gap can be missed."]}}